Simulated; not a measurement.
{"material": "amorphous Fe₆₉Ni₁₇P₁₄", "nominal_atomic_percent": {"Fe": 69.0, "Ni": 17.0, "P": 14.0}, "how_its_cells_were_made": "The learned potential PET-OMat-S 1.0 cooled 4 melts of about 100 atoms (starting temperature 1500 to 1700 K) at 17 to 19 K/ps, with its pressure corrected to DFT's, to 45% of their starting temperature, and then to 300 K in a few ps. VASP, in r²SCAN at one k-point, with collinear spin from a ferromagnetic start, then relaxed each glass's atoms and volume at 0 K. So fast a quench leaves more disorder than a real glass has, and the composition may really crystallise or unmix.", "cell": "Number 2 of 4. One cell's values scatter about the glass's.", "atoms_in_the_cell": {"Fe": 69, "Ni": 17, "P": 14}, "structure": {"method": "A learned potential's quench, relaxed in r²SCAN by VASP.", "cubic_cell_side_angstrom": 10.543, "positions_angstrom": {"Fe": [[9.53, 5.64, 6.56], [5.97, 2.21, 1.88], [6.66, 5.59, 9.18], [3.64, 10.2, 3.98], [4.17, 5.25, 7.08], [6.38, 3.72, 3.7], [4.48, 3.69, 5.32], [0.99, 6.02, 0.7], [4.24, 8.82, 1.91], [0.58, 7.18, 8.11], [2.59, 0.57, 8.08], [4.96, 1.75, 4.04], [3.04, 3.38, 8.47], [5.84, 0.02, 5.45], [5.62, 8.39, 4.13], [9.91, 0.05, 5.2], [2.52, 4.07, 0.3], [1.14, 6.4, 3.22], [9.12, 6.94, 9.33], [4.09, 3.73, 2.64], [9.1, 8.25, 6.57], [2.55, 9.95, 0.58], [6.0, 10.41, 2.82], [2.02, 0.48, 5.63], [6.64, 4.95, 6.12], [4.74, 7.46, 8.23], [5.17, 5.75, 4.05], [1.65, 4.11, 2.52], [7.13, 8.45, 8.91], [2.5, 2.32, 3.98], [9.73, 7.27, 1.63], [7.83, 9.5, 4.69], [5.11, 6.99, 0.08], [9.54, 1.56, 0.57], [0.16, 4.89, 9.17], [0.76, 6.92, 5.56], [2.75, 5.18, 4.63], [7.55, 0.3, 9.45], [10.11, 2.34, 3.23], [1.11, 0.21, 3.26], [3.82, 9.31, 6.33], [1.73, 8.43, 2.26], [5.99, 4.76, 1.22], [8.52, 4.13, 4.57], [3.4, 6.14, 2.17], [8.17, 3.15, 2.01], [7.6, 6.96, 4.97], [7.52, 6.96, 0.54], [8.9, 2.32, 6.09], [7.89, 0.01, 6.92], [1.31, 1.76, 1.42], [5.24, 0.54, 0.19], [9.55, 9.54, 8.5], [6.53, 2.49, 5.93], [0.31, 1.07, 7.39], [7.72, 8.38, 2.59], [3.66, 1.19, 1.99], [5.56, 3.5, 8.02], [4.15, 1.47, 6.4], [8.67, 4.84, 0.19], [0.45, 4.37, 4.79], [8.23, 4.22, 8.06], [6.43, 9.09, 0.62], [2.33, 3.08, 6.29], [7.66, 1.45, 4.02], [0.72, 0.25, 9.66], [0.96, 9.27, 6.97], [2.7, 7.24, 6.77], [7.18, 2.73, 10.22]], "Ni": [[5.3, 10.09, 8.16], [4.74, 3.07, 10.53], [2.92, 1.58, 10.23], [2.52, 8.72, 8.73], [3.25, 7.62, 4.23], [2.78, 7.51, 0.26], [9.1, 10.46, 2.65], [7.65, 5.72, 2.76], [6.41, 8.47, 6.57], [9.89, 4.83, 2.44], [0.11, 3.51, 7.26], [9.29, 2.08, 8.8], [0.55, 8.35, 10.27], [0.98, 2.61, 9.41], [10.01, 8.43, 3.98], [2.56, 5.94, 8.98], [8.88, 9.25, 0.35]], "P": [[0.25, 10.01, 1.27], [4.8, 7.1, 5.86], [0.11, 3.66, 0.72], [4.38, 9.05, 9.95], [4.48, 5.04, 9.56], [1.57, 5.19, 7.02], [4.63, 1.57, 8.78], [7.63, 6.66, 7.44], [0.49, 2.12, 5.29], [7.52, 0.63, 1.21], [5.84, 7.02, 2.23], [7.31, 2.0, 7.95], [9.56, 6.25, 4.08], [1.59, 8.94, 4.7]]}}, "density": {"method": "The volume that VASP's r²SCAN gave after the learned potential's quench.", "known_error": "Against 31 measured amorphous metals it was 3% high on average, and its root-mean-square error in a change was 9%.", "g_per_cm3": 7.49}}